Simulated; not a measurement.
{"title": "The resistivity that dilute N adds to Zr2Si", "method": "Plane-wave PAW DFT in our DFT code, at 570 eV with a Fermi–Dirac smearing of 0.1 eV. In a small cell of 96 sites, r²SCAN relaxed each defect from one or more shaken starts with no symmetry, and the lowest end was searched for lower electronic and magnetic states in each functional but LAK, which is run without spin, and only where r²SCAN finds no moment. A moment that gains under 0.01 eV is dropped. That form, and up to two within 0.2 eV of it, were then relaxed with their symmetry held in a large cell of 192 sites at the crystal's own lattice, which chose between them. The resistivity is that of a lone defect in the infinite metal, to all orders in the large cell's self-consistent potential (on 3×3×3 k-points), and is averaged over its equivalent sites and orientations. One at.% is one defect for each 100 of the crystal's atoms. PBEsol, RPBE and LAK take the same structure, scaled to their own volume of the crystal. It's the cold, dilute limit, with no phonons, clusters or Kondo effect, and with no spin–orbit coupling unless that is named.", "our tests": "In our r²SCAN tests on about ten symmetric defects in six good metals, a denser mesh or a smearing of 0.04 eV changed the resistivity by at most 2%, and a cell of half the size by at most 4% (or 5% for one very weak scatterer). On 28 impurities' places, about twice as many fresh starts of the same kinds found nothing lower by more than about 0.01 eV, but other kinds of start often did. The functionals' spread is no bound on the error. Every guest between the sites also had a separate search, which began with it in a host atom's place. That found a lower form for about one in twelve, all in compounds, and their records give that form or tell of it. About half of all the guests between the sites also had a wider search in VASP, which led to a form lower than ours for about 4% of them, so some of the rest probably have one too. Where H, B, C, N, O, F, P, S, Cl or Ar stands for a host atom, it was also searched from farther off that site. That found a lower form or pair at about one site in five, as their records say. Other guests had that search only in a few roomy hosts. About 600 of the searched sites also had a wider search in VASP, which led to a still lower form or pair at about 4% of them, so some of the rest probably have one too.", "lab check": "This method passed its lab check on elemental metals. The main method differed from the measured residual resistivities of 67 solutes and vacancies, in 12 elemental metals, by 30% on average, where our limit for passing is 35%. The 6 vacancies were off by a factor of 1.6 on average (5 too high), and the 12 solutes in cobalt by a factor of 1.6 on average (11 too low). The worst was a magnetic solute, too low by a factor of 4.9 in r²SCAN, but within a quarter in three other functionals. The main method differed from 6 less certain values, among them Ru's only two, by a factor of 2.3 on average. We found no measurement for Rh, Ir or a compound.", "host": {"formula": "Zr2Si", "structure": "CuAl2 type", "space group": "I4/mcm (140)", "a, b and c in r²SCAN, Å": [6.627, 6.627, 5.302]}, "defects": [{"defect": "N between the sites", "the added resistivity in the dilute limit, in µΩ·cm per at.%, as a mean over directions": {"r²SCAN": 49.7, "PBEsol": 45.7, "RPBE": 46.5, "LAK": 57.0}, "the methods' range, as % of their mean": 23, "that resistivity along each axis, in r²SCAN": {"a": 65.6, "c": 18.1}, "that resistivity from the small cell, in r²SCAN": {"relaxed": 50.2}, "the relaxed defect, in r²SCAN": {"nearest atoms' distances from it, Å (and those of their sites in the perfect crystal)": ["4 Zr at 2.07 (1.99)"], "largest move of a host atom, Å": 0.08, "swelling of the crystal at a fixed number of sites, Å³, from the stress": 9.6}, "search": {"starts": 7, "of which ended in this form": 5, "next lowest ends, in r²SCAN": [{"eV higher, in the small cell": 0.41, "nearest atoms": {"Zr": 5}, "shortest distance, Å": 2.05}]}}, {"defect": "N bound to a vacancy on the Zr site", "the added resistivity in the dilute limit, in µΩ·cm per at.%, as a mean over directions": {"r²SCAN": 69.2, "PBEsol": 65.1, "RPBE": 64.7, "LAK": 75.3}, "the methods' range, as % of their mean": 15, "that resistivity along each axis, in r²SCAN": {"a": 90.3, "c": 26.9}, "that resistivity from the small cell, in r²SCAN": {"relaxed": 69.5, "with the host's atoms left on their sites": 73.0}, "the relaxed defect, in r²SCAN": {"nearest atoms' distances from it, Å (and those of their sites in the perfect crystal)": ["2 Zr at 2.05 (1.97)", "1 Zr at 2.05 (2.21)"], "largest move of a host atom, Å": 0.19, "distance from the site's middle, Å": 1.85, "swelling of the crystal at a fixed number of sites, Å³, from the stress": 2.4}, "search": {"starts": 6, "of which ended in this form": 3, "next lowest ends, in r²SCAN": [{"eV higher, in the small cell": 0.39, "nearest atoms": {"Zr": 4}, "shortest distance, Å": 2.07}, {"eV higher, in the small cell": 0.46, "nearest atoms": {"Si": 1, "Zr": 2}, "shortest distance, Å": 1.82}]}}, {"defect": "N bound to a vacancy on the Si site", "the added resistivity in the dilute limit, in µΩ·cm per at.%, as a mean over directions": {"r²SCAN": 11.9, "PBEsol": 9.45, "RPBE": 12.3, "LAK": 13.7}, "the methods' range, as % of their mean": 36, "that resistivity along each axis, in r²SCAN": {"a": 14.0, "c": 7.57}, "that resistivity from the small cell, in r²SCAN": {"relaxed": 11.7, "with the host's atoms left on their sites": 8.73}, "the relaxed defect, in r²SCAN": {"nearest atoms' distances from it, Å (and those of their sites in the perfect crystal)": ["1 Si at 1.97 (1.88)", "4 Zr at 2.43 (2.56)"], "largest move of a host atom, Å": 0.13, "distance from the site's middle, Å": 0.77, "swelling of the crystal at a fixed number of sites, Å³, from the stress": -9.4}, "search": {"starts": 6, "of which ended in this form": 2, "next lowest ends, in r²SCAN": [{"eV higher, in the large cell": 0.19, "nearest atoms": {"Zr": 8, "Si": 2}, "shortest distance, Å": 2.62}]}}], "where it sits": {"about": "Each place's energy over the lowest one's, in eV, with any host atom that it replaces returned to the crystal. Vibrations are left out, and this doesn't say how much dissolves. The energies depend on the host's chemical potentials, and are given at the two outer bounds, where one of its own point defects costs nothing. A compound that forms a second phase first can stop an eV or more short of either. A functional is left out if those defects lack it, or if in it they would form by themselves. A place that is lowest at both bounds is lowest at any composition, and otherwise these don't settle it.", "at the bound that is rich in Zr": {"between the sites": {"r²SCAN": 0.24, "PBEsol": 0.28, "RPBE": 0.18}, "bound to a vacancy on the Zr site": {"r²SCAN": 4.95, "PBEsol": 4.94, "RPBE": 4.47}, "bound to a vacancy on the Si site": {"r²SCAN": 0.0, "PBEsol": 0.0, "RPBE": 0.0}}, "at the bound that is rich in Si": {"between the sites": {"r²SCAN": 0.0, "PBEsol": 0.0, "RPBE": 0.0}, "bound to a vacancy on the Zr site": {"r²SCAN": 2.71, "PBEsol": 2.82, "RPBE": 2.45}, "bound to a vacancy on the Si site": {"r²SCAN": 3.75, "PBEsol": 3.4, "RPBE": 3.49}}, "halfway between those": {"between the sites": {"r²SCAN": 0.0, "PBEsol": 0.0, "RPBE": 0.0}, "bound to a vacancy on the Zr site": {"r²SCAN": 3.71, "PBEsol": 3.74, "RPBE": 3.37}, "bound to a vacancy on the Si site": {"r²SCAN": 1.75, "PBEsol": 1.56, "RPBE": 1.66}}}, "series": ["The resistivity of N between the sites in conductors for wiring", "The resistivity of foreign atoms between the sites of Zr2Si", "The resistivity of N in place of an atom in conductors for wiring", "The resistivity of foreign atoms on the Zr site of Zr2Si", "The resistivity of foreign atoms on the Si site of Zr2Si"], "structures, in r²SCAN": {"crystal": {"primitive vectors, Å": [[0.0, 0.0, -5.3025], [3.3133, -3.3133, -2.6512], [-3.3133, -3.3133, 2.6512]], "atoms, Å": ["Zr 1.0452 -2.2681 -2.6512", "Zr -1.0452 -2.2681 0", "Zr 1.0452 -4.3585 -5.3025", "Zr -1.0452 -4.3585 -2.6512", "Si 0 0 -1.3256", "Si 0 0 -3.9768"], "supercell, in primitive vectors": [[4, -2, 2], [2, -2, -2], [2, 2, 2]]}, "N between the sites": {"place in the crystal, Å": [0.0, -3.313, 1.326], "nearest atoms, from there": ["N 0 0 0", "Zr -1.097 1.097 -1.363", "Zr 1.097 1.097 1.363", "Zr 1.097 -1.097 -1.363", "Zr -1.097 -1.097 1.363", "Si 0 -3.354 0", "Si 0 3.354 0", "Si -3.354 0 0", "Si 3.354 0 0", "Zr -2.299 2.299 1.353", "Zr -2.299 -2.299 -1.353", "Zr 2.299 -2.299 1.353", "Zr 2.299 2.299 -1.353", "Zr 1.047 1.047 -3.962", "Zr -1.047 -1.047 -3.962", "Zr 1.047 -1.047 3.962", "Zr -1.047 1.047 3.962", "Si 0.001 3.333 -2.656", "Si 0.001 -3.333 2.656", "Si -0.001 -3.333 -2.656", "Si -0.001 3.333 2.656", "Si -3.333 0.001 2.656", "Si -3.333 -0.001 -2.656", "Si 3.333 0.001 -2.656", "Si 3.333 -0.001 2.656"]}, "N bound to a vacancy on the Zr site": {"place in the crystal, Å": [1.045, -2.268, -2.651], "nearest atoms, from there": ["N -0.868 -0.868 1.379", "Zr -1.957 -1.957 0.023", "Si -1.057 2.252 -1.306", "Si 2.252 -1.057 -1.306", "Si -1.078 2.372 1.317", "Si 2.372 -1.078 1.317", "Zr 1.114 1.114 2.544", "Zr 1.188 1.188 -2.622", "Zr 0.004 -2.106 -2.709", "Zr -2.106 0.004 -2.709", "Zr -2.131 0.072 2.692", "Zr 0.072 -2.131 2.692", "Zr 1.211 3.337 0.003", "Zr 3.337 1.211 0.003", "Zr -3.333 1.252 -0.02", "Zr 1.252 -3.333 -0.02", "Si -1.043 -4.334 -1.312", "Si -4.334 -1.043 -1.312", "Si -1.041 -4.353 1.321", "Si -4.353 -1.041 1.321", "Si -1.053 2.278 -3.983", "Si 2.278 -1.053 -3.983", "Si -1.051 2.287 3.983", "Si 2.287 -1.051 3.983", "Zr -2.108 4.552 -0.013", "Zr 4.552 -2.108 -0.013"]}, "N bound to a vacancy on the Si site": {"place in the crystal, Å": [0.0, 0.0, -1.326], "nearest atoms, from there": ["N 0 0 0.772", "Zr -1.015 -2.141 1.309", "Zr 1.015 2.141 1.309", "Zr -2.141 1.015 1.309", "Zr 2.141 -1.015 1.309", "Si 0 0 -2.742", "Si 0 0 2.746", "Zr 1.034 -2.218 -1.343", "Zr -1.034 2.218 -1.343", "Zr 2.218 1.034 -1.343", "Zr -2.218 -1.034 -1.343", "Zr -1.028 -4.329 -1.321", "Zr 1.028 4.329 -1.321", "Zr -4.329 1.028 -1.321", "Zr 4.329 -1.028 -1.321", "Zr -1.029 4.332 1.328", "Zr 1.029 -4.332 1.328", "Zr -4.332 -1.029 1.328", "Zr 4.332 1.029 1.328", "Si -3.289 3.288 0.007", "Si -3.288 -3.289 0.007", "Si 3.289 -3.288 0.007", "Si 3.288 3.289 0.007", "Zr -1.039 2.266 3.989", "Zr -2.266 -1.039 3.989", "Zr 1.039 -2.266 3.989", "Zr 2.266 1.039 3.989"]}}, "run_times": ["r²SCAN relaxation of the perfect crystal in our DFT code (6 atoms): 19 s on 8 vCPUs (Intel Xeon).", "r²SCAN relaxations from several starts, without symmetry, in our DFT code, 3 runs (96 to 97 atoms): 4,305 to 10,246 s each on 16 vCPUs (AMD EPYC, Intel Xeon).", "r²SCAN search for lower electronic states in our DFT code, 3 runs (96 to 97 atoms): 1,712 to 3,494 s each on 16 vCPUs (AMD EPYC 9755, Intel Xeon, Intel Xeon Platinum 8259CL).", "PBEsol stresses of the perfect crystal, for its volume, in our DFT code (6 atoms): 87 s on 8 vCPUs (Intel Xeon).", "PBEsol search for lower electronic states in our DFT code, 3 runs (96 to 97 atoms): 658 to 1,435 s each on 16 vCPUs (Intel Xeon, Intel Xeon 6975P-C).", "RPBE stresses of the perfect crystal, for its volume, in our DFT code (6 atoms): 87 s on 8 vCPUs (Intel Xeon).", "RPBE search for lower electronic states in our DFT code, 3 runs (96 to 97 atoms): 591 to 1,275 s each on 16 vCPUs (Intel Xeon, Intel Xeon 6975P-C).", "r²SCAN relaxation in our DFT code, 4 runs (192 to 193 atoms): 437 to 1,421 s each on 16 vCPUs (Intel Xeon 6975P-C, Intel Xeon Platinum 8488C).", "r²SCAN residual resistivity in our DFT code, 8 runs (96 to 193 atoms): 233 to 554 s each on 16 vCPUs (AMD EPYC, AMD EPYC 9755, AMD EPYC 9R45, Intel Xeon, Intel Xeon 6975P-C, Intel Xeon Platinum 8488C).", "PBEsol residual resistivity in our DFT code, 3 runs (192 to 193 atoms): 238 to 1,033 s each on 16 vCPUs (AMD EPYC, AMD EPYC 9755, AMD EPYC 9R45).", "RPBE residual resistivity in our DFT code, 3 runs (192 to 193 atoms): 470 to 1,067 s each on 16 vCPUs (AMD EPYC 9755, Intel Xeon 6975P-C).", "LAK stresses of the perfect crystal, for its volume, in our DFT code (6 atoms): 60 s on 8 vCPUs (AMD EPYC).", "LAK residual resistivity in our DFT code, 2 runs (192 to 193 atoms): 652 to 769 s each on 16 vCPUs (AMD EPYC 9755, Intel Xeon 6975P-C).", "r²SCAN single point on the perfect supercell in our DFT code, 2 runs (96 to 192 atoms): 32 to 69 s each on 16 vCPUs (AMD EPYC).", "PBEsol single point on the perfect supercell in our DFT code (192 atoms): 67 s on 16 vCPUs (AMD EPYC).", "RPBE single point on the perfect supercell in our DFT code (192 atoms): 57 s on 16 vCPUs (AMD EPYC).", "r²SCAN stresses of the perfect crystal, for its volume, in our DFT code (6 atoms): 64 s on 8 vCPUs (AMD EPYC).", "LAK residual resistivity in our DFT code, in which at least one calculation stopped for want of memory: 135 s on 16 vCPUs (Intel Xeon 6975P-C).", "LAK residual resistivity in our DFT code (192 atoms): 34 s on one H100."]}